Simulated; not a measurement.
{"formula": "Mg2Ga2Se2S3", "space_group": "P-3m1", "property": "band gap under pressure", "method": {"name": "r²SCAN+rVV10, from cells of slightly less and more volume with the shape and atoms relaxed, at 0 K", "program": "dft", "known_error": "In our tests of r²SCAN on nine mostly stiff crystals without moments, the gap's dE/d ln V was on average 1.0 eV from the measured one and its dE/dP 7 meV per GPa, though a soft crystal's error per GPa can be many times that."}, "notes": ["Its molecules, chains or layers are only weakly bound to one another, so the modulus, and any slope per GPa, is rough.", "The remaining notes are on the crystal's structure and ground state.", "The gap in r²SCAN+rVV10 is typically 20 to 30% too narrow, by our tests."], "caution": "Some of these results are doubtful; see the notes after them.", "values": {"gap_slope_with_pressure_meV_per_GPa": null, "gap_slope_with_log_volume_eV": null, "least_direct_gap_slope_with_log_volume_eV": null, "hydrostatic_bulk_modulus_GPa": 39.5}, "structure": {"cell": {"a": 3.777, "c": 15.534}, "sites": [["Mg", "2d", "1/3", "2/3", 0.0964], ["Ga", "2d", "1/3", "2/3", 0.6789], ["Se", "2d", "1/3", "2/3", 0.3934], ["S", "1a", 0, 0, 0], ["S", "2d", "1/3", "2/3", 0.8193]], "relaxed_in": "r²SCAN+rVV10", "starting_structure": "a calculated one, made by putting other elements into a structure from the Materials Project or the Crystallography Open Database and relaxing it with the learned potential PET-OMat"}, "ground_state": {"method": "r²SCAN+rVV10", "program": "dft", "energy_above_hull_meV_per_atom": 2, "band_gap_eV": 1.99, "magnetic_order": "none"}, "notes_on_the_results": {"notes": ["With 2% less and more volume (steps of 0.02 in ln V), and the shape and atoms relaxed, the pressure changes by +0.90 and −0.68 GPa, which is a bulk modulus of 39.5 GPa. Each 1% of volume changes a by 0.21% and c by 0.58%.", "The r²SCAN+rVV10 gap changes by +67 meV when squeezed and by −58 meV when stretched. Those make no single slope. The squeezed side alone gives a dE/d ln V of −3.33 eV and the stretched side −2.89, and neither counts as a result.", "The least direct gap changes by +67 meV when squeezed and by −58 meV when stretched. Those make no single slope. The squeezed side alone gives a dE/d ln V of −3.33 eV and the stretched side −2.89, and neither counts as a result."]}, "run_times": {"this_property": ["r²SCAN+rVV10 relaxation in a fixed cell, 7 runs (9 atoms, 225 k-points): from 10 s (4 steps) to 16 s (5 steps) on 16 vCPUs (AMD EPYC), summing to 86 s.", "r²SCAN+rVV10 single point with band energies, 3 runs (9 atoms, 72 k-points, bands at 33 k-points): 9 to 10 s each on 4 vCPUs (AMD EPYC), summing to 28 s.", "Together these used 25 vCPU-minutes."]}}